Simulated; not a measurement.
{"material": "amorphous SiO₂/largely crystalline HfO₂ with an oxide layer of 75% Sn and 25% Sr", "family": "dipole layers between amorphous silica and largely crystalline hafnia", "design": {"dopant": "Sr", "codopant": "Sn", "share": 75}, "added_cations_1e14_per_cm2": {"Sn": 5.44, "Sr": 1.81}, "method": "Learned potentials made this structure. NEP89 quenched the two films, and PET-MAD relaxed them, and then, with every mass set to 25 u, melted the middle of the stack at 5000 K, held it at 3200 K for 4.5 ps, cooled it to 1400 K in 9 ps and then to 100 K, and relaxed it. r²SCAN at 500 eV (PAW, Γ point, dipole correction) then relaxed it for up to 12 steps, towards 0.12 eV/Å. Atoms tagged 0 stayed where the potentials put them, and those tagged 2 moved as one body. The undoped stacks' and crystalline oxides' values were calculated beforehand in the DFT code, with the same PAW files. A threshold shift is the vacuum step of a blank, which is the same stack with a layer of HfO₂, less this stack's.", "check_against_measurements": "This method missed its check: for six elements, differences between mean shifts were 0.32 V off, where 0.25 was allowed and predicting no change gives 0.44. That supports a large change's direction, and not its size. The other quantities are unchecked. No measured shift was compared for Sn. Measured with Sr alone, in other stacks: the most negative of five caps of unknown dose (Kirsch et al., Applied Physics Letters, 2008), whose shifts were 0.25 to 0.6 V in size (Sivasubramani et al., VLSI Symposium 2007).", "limits": "There is no silicon channel, gate metal or fixed charge, and the layer was put at the interface by hand. The potentials have no explicit long-range electrostatics. PET-MAD's energies favour large dipoles more than r²SCAN's do, so it probably exaggerates differences between layers. The slab's free faces can set its gap. The melt's height is fixed by an assumed volume for each oxide, which the added thickness mostly repeats.", "note": "This is one small glass. Its step scatters from glass to glass by 0.6 to 1.2 V, depending on the layer, so only the mean of many is a prediction. A state's shares are as the DFT code divides it among the atoms, and another division would give other shares.", "zero_of_the_shifts": "The blank only adds HfO₂ to HfO₂, which should shift nothing, yet its vacuum step lies 0.26 ± 0.05 V from that of the stack with no layer, for an unknown cause. So the zero of these shifts is unsure by about that much, and those from the blank were mostly more negative than the measured ones.", "threshold_shift_of_all_cells_V": {"mean": -0.288, "standard_error": 0.073, "cells": 123, "mean_from_the_stack_with_no_layer": -0.022}, "r2SCAN": {"vacuum_step_hafnia_less_silica_eV": -2.248, "slab_gap_eV": 2.59, "highest_filled_state_shares": {"O": 0.96, "Si": 0.03, "Hf": 0.0, "Sn": 0.01, "Sr": 0.0}, "lowest_empty_state_shares": {"O": 0.6, "Si": 0.02, "Hf": 0.05, "Sn": 0.33, "Sr": 0.01}, "threshold_shift_V": 0.249, "largest_force_left_eV_per_angstrom": 0.105, "dopants": {"Sn": {"effective_coordination_number": 4.36, "oxygen_bond_angstrom": 1.986, "share_of_its_oxygens_on_Si": 0.48, "share_of_its_oxygens_on_Hf": 0.52}, "Sr": {"effective_coordination_number": 6.46, "oxygen_bond_angstrom": 2.578, "share_of_its_oxygens_on_Si": 0.5, "share_of_its_oxygens_on_Hf": 0.64}}, "Si_O_Si_bridges": 40, "oxygens_on_one_Si": 16, "O_O_bonds": 0}, "HSE06_on_that_structure": {"vacuum_step_hafnia_less_silica_eV": -2.381, "slab_gap_eV": 3.748}, "structure_from_the_learned_potentials": {"cell_angstrom": [10.5, 10.5, 29.0], "elements": "O O O O Si O O Si O O O Si O O Si O O Si O O O O O O O O O O Si O Si O Si O O Si O Si O O O O Si O Si O O Si O O Si Si Si O O Si O O O O O Si Si O Si Si O Si Si Si O O O O O O O O O O O Hf Hf O Hf Hf O O O O O O O O O O O O O Hf O Hf O Hf O O O Hf O O O O Hf O O O O O Hf O Hf O Hf Hf Hf Hf Hf Hf Hf Hf O O O Hf Hf O O Hf O O O Hf O Hf Sn O O O O Sr Sn Sn O O O Sn O O Sr O Sn O O Sn O O", "tags": "1011110101001111001100110100100110001000100101010101011100000001010010011121111122212121112221212222221212111222111122121121111121221222222211121111111111111111111111", "positions_angstrom": [[0.873, 1.846, 9.849], [8.316, 8.392, 5.309], [4.378, 3.353, 11.391], [0.265, 8.892, 12.14], [6.055, 5.135, 14.822], [6.543, 2.081, 12.365], [6.318, 6.711, 5.13], [5.226, 2.942, 12.716], [1.421, 1.264, 5.384], [6.223, 8.961, 9.83], [6.534, 1.057, 5.809], [5.37, 5.598, 5.822], [4.065, 10.03, 10.157], [4.279, 5.117, 9.502], [7.458, 8.826, 10.937], [2.018, 4.506, 10.634], [9.181, 1.003, 5.451], [1.27, 0.757, 8.681], [7.403, 10.144, 11.898], [8.868, 1.582, 11.021], [0.269, 9.429, 5.585], [5.67, 9.144, 5.617], [7.634, 7.6, 11.961], [3.665, 7.519, 9.122], [2.613, 5.385, 7.425], [10.394, 3.621, 11.695], [7.86, 4.992, 7.987], [8.038, 2.604, 7.167], [3.593, 4.709, 10.908], [3.978, 0.631, 5.585], [2.709, 4.539, 6.041], [0.88, 6.887, 15.918], [3.907, 8.42, 10.494], [3.137, 3.019, 6.338], [5.168, 0.045, 7.883], [8.206, 8.943, 8.209], [2.566, 8.458, 11.392], [0.126, 0.5, 5.968], [1.202, 4.577, 5.449], [2.591, 0.856, 7.754], [5.751, 4.224, 13.517], [9.595, 8.329, 7.631], [6.825, 8.054, 5.892], [9.212, 5.703, 17.047], [2.78, 1.459, 6.254], [6.375, 1.09, 9.982], [8.992, 4.563, 5.647], [0.225, 5.521, 16.399], [10.44, 6.802, 5.657], [4.115, 2.141, 13.612], [10.389, 5.257, 6.13], [1.072, 8.708, 10.729], [3.793, 6.082, 8.266], [1.198, 9.86, 9.566], [9.399, 3.42, 9.297], [7.343, 1.165, 11.306], [3.939, 5.173, 5.153], [8.042, 10.459, 7.644], [7.034, 8.044, 7.521], [0.086, 0.824, 7.58], [4.993, 6.322, 7.223], [9.786, 8.22, 6.015], [7.77, 4.099, 6.637], [8.604, 8.911, 9.793], [9.235, 4.966, 8.856], [5.464, 10.371, 9.433], [6.305, 4.276, 5.979], [5.329, 0.082, 6.26], [10.046, 2.588, 10.488], [7.97, 1.132, 6.532], [10.423, 5.112, 7.764], [4.941, 7.911, 11.695], [1.907, 9.192, 17.938], [9.868, 0.167, 20.205], [5.778, 7.04, 23.815], [9.802, 6.791, 20.081], [5.0, 3.528, 20.141], [7.11, 7.118, 20.067], [7.116, 10.377, 19.67], [7.473, 0.158, 16.756], [8.541, 1.789, 22.053], [1.821, 8.786, 23.442], [4.407, 0.037, 22.342], [2.656, 8.11, 14.298], [9.655, 3.539, 22.342], [0.816, 5.205, 19.793], [5.819, 5.283, 21.859], [10.052, 3.539, 20.194], [0.644, 6.114, 12.973], [7.346, 5.124, 18.636], [8.22, 7.035, 23.868], [2.969, 0.036, 23.866], [3.292, 5.287, 22.054], [6.286, 4.168, 16.103], [0.528, 7.038, 23.814], [1.925, 0.068, 20.024], [5.778, 3.536, 23.817], [0.571, 8.785, 21.857], [2.969, 3.536, 23.87], [1.82, 5.286, 23.442], [8.22, 0.036, 23.866], [7.073, 8.785, 23.443], [1.719, 6.967, 19.406], [1.821, 1.784, 23.442], [2.107, 1.814, 18.012], [0.569, 5.287, 21.855], [9.157, 2.85, 16.231], [0.765, 8.782, 19.559], [4.582, 7.141, 20.236], [3.292, 1.788, 22.053], [8.543, 8.786, 22.053], [8.54, 5.288, 22.052], [8.444, 7.019, 18.538], [7.525, 2.268, 18.645], [2.145, 3.614, 19.868], [9.375, 8.332, 14.593], [8.22, 3.538, 23.869], [5.819, 1.778, 21.86], [5.869, 8.688, 19.704], [0.568, 1.778, 21.858], [0.672, 7.859, 13.857], [6.915, 8.131, 17.766], [7.072, 1.785, 23.444], [5.698, 5.497, 19.755], [3.253, 0.058, 18.488], [3.541, 3.461, 18.392], [0.754, 1.799, 19.78], [8.651, 0.243, 18.371], [4.406, 3.538, 22.346], [5.992, 1.634, 19.77], [2.969, 7.036, 23.867], [5.82, 8.784, 21.859], [0.96, 4.687, 17.704], [9.657, 0.037, 22.34], [7.072, 5.286, 23.444], [3.292, 8.786, 22.052], [0.529, 3.538, 23.811], [4.407, 7.038, 22.343], [5.779, 0.038, 23.815], [0.528, 0.037, 23.814], [10.194, 1.502, 18.058], [0.624, 2.681, 16.564], [4.327, 5.288, 18.296], [9.657, 7.037, 22.34], [7.842, 3.774, 17.275], [4.648, 9.021, 18.026], [9.544, 8.823, 18.371], [4.615, 10.485, 20.185], [4.766, 6.176, 14.929], [3.03, 7.145, 17.154], [0.409, 5.642, 11.066], [7.66, 7.834, 13.91], [7.391, 6.004, 14.548], [4.175, 0.097, 16.203], [3.271, 3.462, 16.352], [5.959, 9.479, 16.477], [9.162, 5.84, 10.171], [4.662, 1.751, 18.293], [1.647, 3.701, 13.322], [3.536, 5.593, 12.291], [3.513, 1.748, 15.434], [1.539, 1.718, 15.077], [6.015, 8.714, 14.63], [4.07, 7.209, 13.325], [0.503, 4.353, 15.314], [0.806, 7.283, 10.034]]}, "structure_after_r2SCAN": {"cell_angstrom": [10.5, 10.5, 29.0], "elements": "O O O O Si O O Si O O O Si O O Si O O Si O O O O O O O O O O Si O Si O Si O O Si O Si O O O O Si O Si O O Si O O Si Si Si O O Si O O O O O Si Si O Si Si O Si Si Si O O O O O O O O O O O Hf Hf O Hf Hf O O O O O O O O O O O O O Hf O Hf O Hf O O O Hf O O O O Hf O O O O O Hf O Hf O Hf Hf Hf Hf Hf Hf Hf Hf O O O Hf Hf O O Hf O O O Hf O Hf Sn O O O O Sr Sn Sn O O O Sn O O Sr O Sn O O Sn O O", "tags": "1011110101001111001100110100100110001000100101010101011100000001010010011121111122212121112221212222221212111222111122121121111121221222222211121111111111111111111111", "positions_angstrom": [[0.894, 1.849, 9.844], [8.316, 8.392, 5.309], [4.402, 3.334, 11.271], [0.232, 8.873, 12.079], [5.921, 5.06, 14.712], [6.591, 2.059, 12.323], [6.318, 6.711, 5.13], [5.243, 2.894, 12.584], [1.421, 1.264, 5.384], [6.251, 8.957, 9.794], [6.534, 1.057, 5.809], [5.37, 5.598, 5.822], [4.094, 10.035, 10.155], [4.356, 5.138, 9.468], [7.474, 8.803, 10.898], [2.069, 4.512, 10.538], [9.181, 1.003, 5.451], [1.27, 0.757, 8.681], [7.432, 10.104, 11.886], [8.915, 1.552, 11.012], [0.269, 9.429, 5.585], [5.67, 9.144, 5.617], [7.622, 7.524, 11.855], [3.637, 7.525, 9.099], [2.613, 5.385, 7.425], [10.449, 3.628, 11.661], [7.86, 4.992, 7.987], [8.038, 2.604, 7.167], [3.64, 4.716, 10.841], [3.978, 0.631, 5.585], [2.709, 4.539, 6.041], [0.737, 6.689, 15.708], [3.896, 8.425, 10.458], [3.137, 3.019, 6.338], [5.168, 0.045, 7.883], [8.206, 8.943, 8.209], [2.561, 8.48, 11.37], [0.126, 0.5, 5.968], [1.202, 4.577, 5.449], [2.591, 0.856, 7.754], [5.706, 4.212, 13.36], [9.595, 8.329, 7.631], [6.825, 8.054, 5.892], [9.067, 5.492, 16.769], [2.78, 1.459, 6.254], [6.423, 1.067, 9.964], [8.992, 4.563, 5.647], [0.074, 5.309, 16.11], [10.44, 6.802, 5.657], [4.118, 2.052, 13.414], [10.389, 5.257, 6.13], [1.069, 8.696, 10.687], [3.793, 6.082, 8.266], [1.199, 9.859, 9.548], [9.398, 3.419, 9.302], [7.392, 1.126, 11.284], [3.939, 5.173, 5.153], [8.042, 10.459, 7.644], [7.034, 8.044, 7.521], [0.086, 0.824, 7.58], [4.993, 6.322, 7.223], [9.786, 8.22, 6.015], [7.77, 4.099, 6.637], [8.637, 8.92, 9.785], [9.235, 4.966, 8.856], [5.488, 10.366, 9.42], [6.305, 4.276, 5.979], [5.329, 0.082, 6.26], [10.068, 2.586, 10.477], [7.97, 1.132, 6.532], [10.423, 5.112, 7.764], [4.934, 7.889, 11.627], [1.7, 9.032, 17.584], [9.658, 0.018, 19.831], [5.591, 6.887, 23.441], [9.638, 6.668, 19.717], [4.824, 3.363, 19.758], [6.941, 6.976, 19.711], [6.915, 10.209, 19.279], [7.266, -0.023, 16.378], [8.354, 1.635, 21.679], [1.634, 8.632, 23.067], [4.22, -0.116, 21.968], [2.597, 8.035, 14.263], [9.468, 3.385, 21.968], [0.66, 5.035, 19.439], [5.632, 5.13, 21.485], [9.864, 3.377, 19.812], [0.65, 6.116, 12.883], [7.22, 4.938, 18.366], [8.033, 6.881, 23.493], [2.782, -0.117, 23.492], [3.105, 5.134, 21.68], [6.12, 4.008, 15.925], [0.341, 6.885, 23.439], [1.722, -0.094, 19.676], [5.591, 3.383, 23.443], [0.384, 8.631, 21.482], [2.782, 3.383, 23.495], [1.633, 5.133, 23.067], [8.033, -0.118, 23.492], [6.886, 8.632, 23.069], [1.553, 6.799, 19.063], [1.634, 1.631, 23.068], [1.924, 1.657, 17.659], [0.382, 5.134, 21.481], [8.968, 2.661, 15.868], [0.56, 8.604, 19.194], [4.406, 6.981, 19.864], [3.105, 1.634, 21.679], [8.356, 8.632, 21.678], [8.353, 5.134, 21.677], [8.26, 6.861, 18.192], [7.365, 2.078, 18.303], [1.982, 3.454, 19.533], [9.276, 8.265, 14.514], [8.033, 3.385, 23.495], [5.632, 1.625, 21.485], [5.685, 8.528, 19.351], [0.381, 1.624, 21.483], [0.614, 7.829, 13.781], [6.707, 7.941, 17.395], [6.884, 1.631, 23.069], [5.525, 5.335, 19.392], [3.042, -0.107, 18.145], [3.363, 3.306, 18.034], [0.547, 1.639, 19.406], [8.459, 0.066, 17.987], [4.219, 3.384, 21.972], [5.8, 1.467, 19.395], [2.782, 6.883, 23.493], [5.633, 8.631, 21.485], [0.8, 4.442, 17.381], [9.47, -0.116, 21.966], [6.885, 5.133, 23.07], [3.105, 8.633, 21.678], [0.342, 3.385, 23.437], [4.22, 6.885, 21.968], [5.592, -0.116, 23.441], [0.341, -0.117, 23.439], [10.018, 1.294, 17.671], [0.437, 2.464, 16.171], [4.155, 5.12, 17.941], [9.47, 6.884, 21.966], [7.731, 3.602, 16.988], [4.444, 8.862, 17.7], [9.35, 8.66, 17.998], [4.42, 10.339, 19.823], [4.624, 6.07, 14.847], [2.9, 6.985, 16.834], [0.453, 5.623, 10.986], [7.597, 7.723, 13.789], [7.264, 5.951, 14.531], [3.974, -0.097, 15.87], [3.074, 3.31, 15.983], [5.736, 9.318, 16.163], [9.177, 5.845, 10.168], [4.481, 1.586, 17.904], [1.797, 3.734, 13.181], [3.553, 5.592, 12.224], [3.369, 1.571, 15.135], [1.418, 1.515, 14.718], [5.819, 8.526, 14.323], [4.065, 7.235, 13.263], [0.323, 4.172, 14.998], [0.844, 7.271, 9.981]]}, "run_times": ["melt and quench of 2 cells with the learned potential PET-MAD, 64 runs (166 atoms): 2,169 to 5,450 s each on 4 vCPUs (AMD EPYC, Intel Xeon).", "r²SCAN relaxation, 127 runs (166 atoms): 110 to 1,096 s each on 16 vCPUs (AMD EPYC, Intel Xeon).", "HSE06 single point, 4 runs (166 atoms): 696 to 1,161 s each on 16 vCPUs (Intel Xeon)."]}